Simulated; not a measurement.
{"formula": "NaCuPd2F8", "space_group": "C2/m", "property": "Bader charges", "method": {"name": "r²SCAN+U (U = 3 eV on Cu), with Bader's analysis of the density", "program": "our DFT code", "known_error": "In our tests on over 100 crystals, our DFT code's and VASP's mean charges of an element differed by 0.01 e in the median, and by about 0.3 e at most, in perchlorates, where our DFT code's match a calculation with all the electrons."}, "notes": ["A Bader charge is not an oxidation state: in a salt it's usually smaller, and in an alloy it also counts how the atoms share the space.", "Our own script averages the atoms' charges, and gives any maximum of the density on a bond between two like atoms of a non-metal or metalloid to those atoms.", "The remaining notes are on the crystal's structure and ground state.", "r²SCAN+U can choose the wrong magnetic order, or give one to a crystal that really has none.", "Where Cu is beyond divalent, the gap and the moments can be false: r²SCAN with a U gave both to LaCuO₃, whose films are paramagnetic metals (Wang et al., arXiv:2504.07369, 2025)."], "caution": "The crystal's structure or ground state is in some doubt; see the notes after the results.", "values": {"mean_charges_e": {"Na": 0.91, "Cu": 1.47, "Pd": 1.42, "F": -0.65}, "mean_basin_volumes_Å3": {"Na": 7.9, "Cu": 9.1, "Pd": 14.4, "F": 13.7}}, "structure": {"cell": {"a": 6.785, "b": 6.54, "c": 7.034, "beta": 94.92}, "sites": [["Na", "2a", 0, 0, 0], ["Cu", "2c", 0, 0, 0.5], ["Pd", "4i", 0.4869, 0, 0.7431], ["F", "4i", 0.2823, 0, 0.5184], ["F", "4i", 0.3231, 0, 0.0335], ["F", "8j", 0.0057, 0.1999, 0.2669]], "relaxed_in": "r²SCAN+U (U = 3 eV on Cu)", "starting_structure": "a calculated one from the Alexandria database"}, "ground_state": {"method": "r²SCAN+U", "program": "our DFT code", "energy_above_hull_meV_per_atom": 58, "magnetic_order": "antiferromagnetic"}, "notes_on_the_results": {"notes": ["The remaining notes are on the crystal's structure and ground state.", "The crystal has moments on Pd, which has no U, and in our tests on such compounds the gap in r²SCAN+U was typically a third of HSE06's."]}, "run_times": {"this_property": ["Our DFT code, r²SCAN+U single point with Bader charges (24 atoms, 128 k-points, spin-polarised): 2.2 min on 16 vCPUs (Intel Xeon)."]}}